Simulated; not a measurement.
{"formula": "YMgNiPd", "space_group": "F-43m", "property": "optical response and colour of a metal", "method": {"name": "r²SCAN", "program": "dft", "known_error": "In our tests on 21 metals, its reflectance near 633 nm missed the measured one by 4 percentage points in the median, but by 19 to 28 in copper, TiN and AuAl₂, and in an earlier test by 38 in VN."}, "notes": ["The spectrum is that of independent particles, without local fields or spin–orbit coupling. The free electrons' damping isn't calculated, but taken as 0.1 eV. The transitions between bands are smeared by 0.1 eV, and their lifetimes, which would smooth peaks and dips, are left out.", "A reflectance is a flat surface's at normal incidence, and the colour is that of its mirror reflection in daylight. They and ε are means over polarisations. The film is free-standing and has that mean ε, and the sunlight is AM1.5G. The sphere is far smaller than the wavelength, and a value for a range is a mean over photon energy.", "The lowest plasmon is taken as the first energy at which ε₁ rises through zero with an ε₂ under 2, or under 5 if that zero is sharp. The strongest peak of energy loss can lie far higher. Over 8 eV ε₁ often grazes zero, so the plasmon can be many eV wide, and another zero could have counted. Its energy hasn't been tested against measurement."], "structure": {"cell": {"a": 6.591}, "sites": [["Y", "4a", 0, 0, 0], ["Mg", "4b", 0.5, 0.5, 0.5], ["Ni", "4c", 0.25, 0.25, 0.25], ["Pd", "4d", 0.75, 0.75, 0.75]], "relaxed_in": "r²SCAN", "starting_structure": "a calculated one from the Alexandria database"}, "values": {"unscreened_plasma_energy_of_free_electrons_eV": 5.86, "lowest_plasmon_eV": 12.82, "interband_onset_eV": null, "reflectance_percent": {"450 nm": 53, "550 nm": 58, "633 nm": 65, "650 nm": 66}, "permittivity_at_633_nm": {"ε1": -8.5, "ε2": 9.4}, "interband_ε2": {"0.5 eV": 84, "0.75 eV": 25, "1 eV": 14, "1.25 eV": 11, "1.5 eV": 10, "2 eV": 8.7, "3 eV": 3.9, "5 eV": 6.7}, "plasmonic_quality_−ε1/ε2_at_633_nm": 0.9, "colour_CIELAB": {"L*": 81, "a*": 4, "b*": 7, "C*": 8}, "sunlight_absorbed_by_an_opaque_piece_percent": 30, "daylight_through_a_10_nm_film_percent": 44, "absorption_of_a_small_sphere_in_water_um2_per_um3": {"400 to 700 nm": 37, "700 to 1350 nm": 5.0}, "mean_interband_ε2_from_800_to_2500_nm": 22}, "ground_state": {"method": "r²SCAN", "program": "dft", "energy_above_hull_meV_per_atom": 114, "magnetic_order": "none"}, "notes_on_the_results": {"notes": ["The mean ε₁ first rises through zero at 3.09 eV, but with an ε₂ of 4.1 that is too damped to count as a plasmon. With such a loss a zero counts only if its width is under a fifth of its energy, and this one's width is 0.67 eV. The lowest zero that is sharp, or has little loss, is the plasmon at 12.82 eV.", "Up to 8 eV, the mean ε₂ of the transitions between bands has local peaks of 8.4 at 3.8 eV and 6.1 at 6.5 eV. It is already over 1 at 0.3 eV, the lowest energy that is looked at, so no onset is given. A clear window, in which it stays under 1 just above the plasmon, is looked for only where the plasmon lies under 5 eV.", "Between 0.5 and 5 eV, a small sphere of it in water absorbs with its most prominent peak at 2.91 eV, where its cross-section for each volume is 67 μm² per μm³ and ε is −2.3 + 4.3i. The sphere's plasmon needs ε₁ near −3.5 and a small ε₂."]}, "run_times": {"this_property": ["r²SCAN single point with independent-particle optics (4 atoms, 1,024 k-points, 67 bands, k·p interpolation between the k-points): 40 s on 4 vCPUs (Intel Xeon)."]}}